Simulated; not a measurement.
{"formula": "Cu2SnI4", "space_group": "C2/m", "property": "electric field gradients and quadrupole couplings", "method": {"name": "r²SCAN+rVV10", "program": "dft", "known_error": "In our tests on 74 crystals, 83 quadrupole couplings of various elements lay typically 10% from the measured ones, and within 25% four times in five, though small ones can be far off."}, "notes": ["The gradients are for atoms at rest. Vzz is the tensor's principal value of largest size. A coupling is the size of eQVzz/h, for the isotope's tabulated quadrupole moment Q (Stone, IAEA, INDC(NDS)-0833, 2021). A site's number counts its element's sites in the structure's order.", "Spin–orbit coupling is left out, which can move the gradients at and beside Sn and I. In our tests it moved some heavy elements' by next to nothing, and Bi's in Bi₂Se₃ by over half.", "The remaining notes are on the crystal's structure and ground state.", "r²SCAN binds monovalent Cu in halides too weakly against divalent Cu and the metal, by 0.3 to 0.5 eV for each Cu atom in our tests against measurement. So it makes the real CuCl, CuBr and CuI unstable, and halides with less Cu too stable.", "r²SCAN+rVV10 puts Cu's and Ag's filled d levels too high, so such a compound's gap is typically 1 to 2 eV too narrow, and can close."], "values": {"sites": {"Cu": {"Vzz_1e21_V_per_m2": 7.48, "asymmetry": 0.05, "Vzz_axis": "towards a neighbouring Cu", "isotope": "63Cu", "quadrupole_coupling_size_MHz": 39.8, "highest_NQR_line_MHz": 19.9}, "Sn": {"Vzz_1e21_V_per_m2": 1.22, "asymmetry": 0.11}, "I1": {"Vzz_1e21_V_per_m2": -21.2, "asymmetry": 0.62, "isotope": "127I", "quadrupole_coupling_size_MHz": 352, "highest_NQR_line_MHz": 99.3}, "I2": {"Vzz_1e21_V_per_m2": 12.6, "asymmetry": 0.04, "isotope": "127I", "quadrupole_coupling_size_MHz": 210, "highest_NQR_line_MHz": 63.0}}}, "structure": {"cell": {"a": 14.452, "b": 4.315, "c": 7.603, "beta": 98.45}, "sites": [["Cu", "4i", 0.4075, 0, 0.4596], ["Sn", "2a", 0, 0, 0], ["I", "4i", 0.1243, 0, 0.3822], ["I", "4i", 0.364, 0, 0.1244]], "relaxed_in": "r²SCAN+rVV10", "starting_structure": "a calculated one from the Alexandria database"}, "ground_state": {"method": "r²SCAN+rVV10", "program": "dft", "energy_above_hull_meV_per_atom": 59, "magnetic_order": "none"}, "notes_on_the_results": {"notes": ["By Löwdin's projections, Cu's d orbitals hold 9.88 electrons, and dxy + dx²−y² − (dxz + dyz)/2 − dz² is +0.01, with z along the axis of Vzz. These counts move charge from anions to cations, so they compare only between sites with like neighbours, and to about 0.03 electron. A positive imbalance makes Vzz more positive, but uneven p orbitals, which aren't counted, often outweigh it."]}, "run_times": {"this_property": ["r²SCAN+rVV10 single point with electric field gradients (7 atoms, 160 k-points): 46 s on 4 vCPUs (Intel Xeon).", "r²SCAN+rVV10 single point (7 atoms, 160 k-points): 58 s on 4 vCPUs (Intel Xeon).", "Together these used 6.9 vCPU-minutes."]}}